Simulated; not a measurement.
{"material": "amorphous SiO₂/largely crystalline HfO₂ with an oxide layer of 75% Al and 25% B", "family": "dipole layers between amorphous silica and largely crystalline hafnia", "design": {"dopant": "Al", "codopant": "B", "share": 25}, "added_cations_1e14_per_cm2": {"Al": 5.44, "B": 1.81}, "method": "Learned potentials made this structure. NEP89 quenched the two films, and PET-MAD relaxed them, and then, with every mass set to 25 u, melted the middle of the stack at 5000 K, held it at 3200 K for 4.5 ps, cooled it to 1400 K in 9 ps and then to 100 K, and relaxed it. r²SCAN at 500 eV (PAW, Γ point, dipole correction) then relaxed it for up to 12 steps, towards 0.12 eV/Å. Atoms tagged 0 stayed where the potentials put them, and those tagged 2 moved as one body. The undoped stacks' and crystalline oxides' values were calculated beforehand in the DFT code, with the same PAW files. A threshold shift is the vacuum step of a blank, which is the same stack with a layer of HfO₂, less this stack's.", "check_against_measurements": "This method missed its check: for six elements, differences between mean shifts were 0.32 V off, where 0.25 was allowed and predicting no change gives 0.44. That supports a large change's direction, and not its size. The other quantities are unchecked. Measured with Al alone, in other stacks: +40 mV for each 10¹⁴/cm² (Suarez-Segovia et al., IEEE Electron Device Letters), and +0.12 V for 0.56 nm of its oxide (Zheng et al., IEEE Transactions on Electron Devices, 2022). No measured shift was compared for B.", "limits": "There is no silicon channel, gate metal or fixed charge, and the layer was put at the interface by hand. The potentials have no explicit long-range electrostatics. PET-MAD's energies favour large dipoles more than r²SCAN's do, so it probably exaggerates differences between layers. The slab's free faces can set its gap. The melt's height is fixed by an assumed volume for each oxide, which the added thickness mostly repeats.", "note": "This is one small glass. Its step scatters from glass to glass by 0.6 to 1.2 V, depending on the layer, so only the mean of many is a prediction. A state's shares are as the DFT code divides it among the atoms, and another division would give other shares.", "zero_of_the_shifts": "The blank only adds HfO₂ to HfO₂, which should shift nothing, yet its vacuum step lies 0.26 ± 0.05 V from that of the stack with no layer, for an unknown cause. So the zero of these shifts is unsure by about that much, and those from the blank were mostly more negative than the measured ones.", "threshold_shift_of_all_cells_V": {"mean": 0.13, "standard_error": 0.077, "cells": 128, "mean_from_the_stack_with_no_layer": 0.394}, "r2SCAN": {"vacuum_step_hafnia_less_silica_eV": -2.529, "slab_gap_eV": 4.064, "highest_filled_state_shares": {"O": 0.95, "Si": 0.01, "Hf": 0.03, "B": 0.0, "Al": 0.01}, "lowest_empty_state_shares": {"O": 0.39, "Si": 0.0, "Hf": 0.61, "B": 0.0, "Al": 0.0}, "threshold_shift_V": 0.53, "largest_force_left_eV_per_angstrom": 0.082, "dopants": {"Al": {"effective_coordination_number": 4.1, "oxygen_bond_angstrom": 1.791, "share_of_its_oxygens_on_Si": 0.22, "share_of_its_oxygens_on_Hf": 0.83}, "B": {"effective_coordination_number": 3.42, "oxygen_bond_angstrom": 1.407, "share_of_its_oxygens_on_Si": 0.57, "share_of_its_oxygens_on_Hf": 0.57}}, "Si_O_Si_bridges": 41, "oxygens_on_one_Si": 14, "O_O_bonds": 0}, "HSE06_on_that_structure": {"vacuum_step_hafnia_less_silica_eV": -2.666, "slab_gap_eV": 5.111}, "structure_from_the_learned_potentials": {"cell_angstrom": [10.5, 10.5, 28.0], "elements": "O O O O Si O O Si O O O Si O O Si O O Si O O O O O O O O O O Si O Si O Si O O Si O Si O O O O Si O Si O O Si O O Si Si Si O O Si O O O O O Si Si O Si Si O Si Si Si O O O O O O O O O O O Hf Hf O Hf Hf O O O O O O O O O O O O O Hf O Hf O Hf O O O Hf O O O O Hf O O O O O Hf O Hf O Hf Hf Hf Hf Hf Hf Hf Hf O O O Hf Hf O O Hf O O O Hf O Hf O O B Al B Al O Al O O O O O Al Al O Al O O O", "tags": "10111101010011110011001101001001100010001001010101010111000000010100100111211111222121211122212122222212121112221111221211211111212212222222111211111111111111111111", "positions_angstrom": [[1.354, 1.956, 9.694], [8.316, 8.392, 5.233], [5.596, 3.437, 11.047], [1.431, 8.174, 13.344], [1.222, 8.336, 14.929], [7.914, 5.329, 17.97], [6.318, 6.711, 5.054], [2.704, 2.268, 10.617], [1.421, 1.264, 5.308], [6.182, 0.873, 10.175], [6.534, 1.057, 5.733], [5.37, 5.598, 5.746], [4.039, 9.593, 9.994], [3.021, 3.849, 11.032], [8.608, 7.529, 10.702], [10.464, 2.709, 12.106], [9.181, 1.003, 5.374], [1.27, 0.757, 8.605], [5.716, 1.29, 12.708], [7.892, 2.413, 11.574], [0.269, 9.429, 5.509], [5.67, 9.144, 5.541], [7.423, 7.214, 11.736], [3.164, 7.548, 8.613], [2.613, 5.385, 7.349], [4.401, 5.312, 9.469], [7.86, 4.992, 7.91], [8.038, 2.604, 7.091], [4.506, 4.654, 10.967], [3.978, 0.631, 5.509], [2.709, 4.539, 5.965], [9.097, 6.298, 9.737], [2.691, 8.699, 9.662], [3.137, 3.019, 6.262], [5.168, 0.045, 7.806], [8.206, 8.943, 8.133], [1.49, 9.758, 9.251], [0.126, 0.5, 5.892], [1.202, 4.577, 5.372], [2.591, 0.856, 7.678], [10.156, 5.51, 14.256], [9.595, 8.329, 7.554], [6.825, 8.054, 5.815], [4.9, 5.806, 12.045], [2.78, 1.459, 6.177], [3.9, 1.687, 9.717], [8.992, 4.563, 5.571], [8.442, 6.83, 18.229], [10.44, 6.802, 5.58], [2.144, 1.94, 17.134], [10.389, 5.257, 6.053], [0.887, 7.542, 11.954], [3.793, 6.082, 8.19], [9.934, 8.101, 11.497], [9.387, 3.731, 9.824], [6.324, 2.009, 11.378], [3.939, 5.173, 5.077], [8.042, 10.459, 7.567], [7.034, 8.044, 7.444], [0.086, 0.824, 7.504], [4.993, 6.322, 7.146], [9.786, 8.22, 5.939], [7.77, 4.099, 6.56], [8.154, 8.776, 9.722], [9.235, 4.966, 8.78], [4.834, 0.392, 9.376], [6.305, 4.276, 5.902], [5.329, 0.082, 6.183], [9.18, 3.392, 11.421], [7.97, 1.132, 6.456], [10.423, 5.112, 7.688], [2.081, 7.869, 10.916], [5.112, 3.644, 14.867], [9.81, 3.538, 19.304], [5.674, 7.002, 22.892], [7.098, 10.328, 18.844], [4.521, 3.64, 19.174], [4.672, 1.991, 17.246], [4.602, 0.038, 19.278], [4.588, 6.915, 19.189], [8.437, 1.75, 21.13], [1.717, 8.747, 22.518], [4.303, 10.499, 21.419], [5.744, 8.579, 16.791], [9.551, 3.5, 21.419], [6.033, 5.202, 18.861], [5.715, 5.245, 20.936], [9.737, 1.706, 17.383], [4.331, 0.563, 15.078], [8.609, 9.686, 16.463], [8.116, 6.996, 22.944], [2.864, 10.498, 22.943], [3.188, 5.249, 21.13], [1.893, 3.367, 19.178], [0.424, 7.0, 22.89], [2.56, 4.816, 17.189], [5.674, 3.498, 22.894], [0.467, 8.746, 20.933], [2.865, 3.498, 22.946], [1.716, 5.248, 22.518], [8.116, 10.498, 22.942], [6.969, 8.747, 22.519], [1.922, 0.077, 18.747], [1.717, 1.746, 22.518], [5.217, 5.595, 16.997], [0.465, 5.249, 20.932], [9.79, 0.038, 19.268], [1.189, 8.762, 18.923], [7.112, 7.318, 19.027], [3.188, 1.749, 21.13], [8.439, 8.747, 21.129], [8.436, 5.249, 21.128], [5.919, 2.016, 15.572], [7.278, 1.606, 17.208], [8.603, 7.436, 16.73], [9.754, 6.82, 19.196], [8.116, 3.5, 22.946], [5.715, 1.74, 20.936], [3.428, 6.748, 17.433], [0.464, 1.739, 20.934], [1.09, 4.998, 15.488], [5.736, 8.662, 13.547], [6.968, 1.746, 22.52], [5.679, 8.854, 18.8], [3.072, 0.18, 16.689], [0.798, 4.998, 18.84], [0.693, 1.675, 18.779], [8.523, 3.38, 17.517], [4.302, 3.499, 21.422], [5.944, 1.63, 18.842], [2.865, 6.998, 22.944], [5.716, 8.746, 20.936], [1.666, 3.507, 14.407], [9.553, 10.499, 21.417], [6.968, 5.248, 22.52], [3.188, 8.748, 21.129], [0.424, 3.5, 22.888], [4.303, 7.0, 21.419], [5.675, 10.499, 22.892], [0.424, 10.498, 22.89], [3.21, 8.749, 17.644], [7.02, 8.617, 15.37], [7.04, 3.362, 19.004], [9.553, 6.999, 21.417], [1.909, 9.708, 15.46], [1.895, 6.784, 18.801], [10.073, 5.411, 12.903], [3.225, 3.221, 17.9], [9.569, 8.587, 16.438], [6.061, 6.949, 12.805], [2.483, 1.616, 12.082], [8.586, 0.308, 17.84], [6.766, 0.092, 14.879], [0.63, 5.933, 12.152], [1.963, 6.974, 15.677], [10.37, 4.596, 17.031], [10.111, 8.357, 15.138], [5.404, 10.403, 13.724], [6.086, 4.995, 15.443], [7.348, 3.78, 15.909], [1.441, 2.674, 12.944], [9.018, 4.777, 12.292], [6.491, 6.492, 14.548], [0.092, 8.681, 17.403]]}, "structure_after_r2SCAN": {"cell_angstrom": [10.5, 10.5, 28.0], "elements": "O O O O Si O O Si O O O Si O O Si O O Si O O O O O O O O O O Si O Si O Si O O Si O Si O O O O Si O Si O O Si O O Si Si Si O O Si O O O O O Si Si O Si Si O Si Si Si O O O O O O O O O O O Hf Hf O Hf Hf O O O O O O O O O O O O O Hf O Hf O Hf O O O Hf O O O O Hf O O O O O Hf O Hf O Hf Hf Hf Hf Hf Hf Hf Hf O O O Hf Hf O O Hf O O O Hf O Hf O O B Al B Al O Al O O O O O Al Al O Al O O O", "tags": "10111101010011110011001101001001100010001001010101010111000000010100100111211111222121211122212122222212121112221111221211211111212212222222111211111111111111111111", "positions_angstrom": [[1.337, 1.964, 9.669], [8.316, 8.392, 5.233], [5.569, 3.366, 10.975], [1.537, 7.986, 13.124], [1.215, 8.154, 14.682], [7.813, 5.1, 17.538], [6.318, 6.711, 5.054], [2.694, 2.205, 10.574], [1.421, 1.264, 5.308], [6.125, 0.746, 10.216], [6.534, 1.057, 5.733], [5.37, 5.598, 5.746], [3.995, 9.554, 9.991], [2.992, 3.759, 10.997], [8.6, 7.512, 10.652], [10.35, 2.452, 11.99], [9.181, 1.003, 5.374], [1.27, 0.757, 8.605], [5.662, 1.283, 12.723], [7.834, 2.294, 11.482], [0.269, 9.429, 5.509], [5.67, 9.144, 5.541], [7.395, 7.124, 11.624], [3.209, 7.581, 8.513], [2.613, 5.385, 7.349], [4.362, 5.255, 9.435], [7.86, 4.992, 7.91], [8.038, 2.604, 7.091], [4.448, 4.553, 10.9], [3.978, 0.631, 5.509], [2.709, 4.539, 5.965], [9.124, 6.29, 9.717], [2.666, 8.671, 9.575], [3.137, 3.019, 6.262], [5.168, 0.045, 7.806], [8.206, 8.943, 8.133], [1.477, 9.755, 9.233], [0.126, 0.5, 5.892], [1.202, 4.577, 5.372], [2.591, 0.856, 7.678], [10.158, 5.469, 14.011], [9.595, 8.329, 7.554], [6.825, 8.054, 5.815], [4.798, 5.701, 11.971], [2.78, 1.459, 6.177], [3.899, 1.649, 9.678], [8.992, 4.563, 5.571], [8.337, 6.598, 17.803], [10.44, 6.802, 5.58], [2.055, 1.681, 16.799], [10.389, 5.257, 6.053], [0.867, 7.406, 11.772], [3.793, 6.082, 8.19], [9.912, 8.054, 11.482], [9.368, 3.662, 9.742], [6.267, 1.943, 11.335], [3.939, 5.173, 5.077], [8.042, 10.459, 7.567], [7.034, 8.044, 7.444], [0.086, 0.824, 7.504], [4.993, 6.322, 7.146], [9.786, 8.22, 5.939], [7.77, 4.099, 6.56], [8.156, 8.784, 9.72], [9.235, 4.966, 8.78], [4.799, 0.334, 9.359], [6.305, 4.276, 5.902], [5.329, 0.082, 6.183], [9.132, 3.238, 11.301], [7.97, 1.132, 6.456], [10.423, 5.112, 7.688], [2.019, 7.727, 10.707], [4.987, 3.52, 14.456], [9.684, 3.286, 18.878], [5.533, 6.763, 22.453], [6.952, 10.103, 18.392], [4.408, 3.398, 18.78], [4.574, 1.852, 16.81], [4.451, -0.151, 18.778], [4.496, 6.658, 18.799], [8.296, 1.512, 20.691], [1.576, 8.508, 22.08], [4.162, 10.26, 20.98], [5.646, 8.338, 16.392], [9.409, 3.262, 20.98], [5.946, 4.978, 18.45], [5.574, 5.006, 20.497], [9.633, 1.494, 16.924], [4.247, 0.314, 14.791], [8.55, 9.456, 16.08], [7.975, 6.758, 22.506], [2.723, 10.259, 22.504], [3.047, 5.01, 20.692], [1.778, 3.129, 18.786], [0.282, 6.761, 22.452], [2.497, 4.574, 16.81], [5.533, 3.259, 22.455], [0.325, 8.508, 20.495], [2.723, 3.259, 22.508], [1.575, 5.009, 22.08], [7.974, 10.259, 22.504], [6.828, 8.508, 22.081], [1.788, -0.168, 18.416], [1.576, 1.507, 22.08], [5.137, 5.364, 16.604], [0.324, 5.01, 20.494], [9.604, -0.124, 18.847], [1.154, 8.479, 18.538], [7.004, 7.09, 18.592], [3.046, 1.511, 20.691], [8.298, 8.509, 20.691], [8.295, 5.01, 20.69], [5.811, 1.87, 15.072], [7.17, 1.395, 16.764], [8.536, 7.211, 16.318], [9.634, 6.566, 18.785], [7.974, 3.261, 22.507], [5.574, 1.501, 20.498], [3.354, 6.499, 17.046], [0.323, 1.5, 20.496], [1.047, 4.798, 15.187], [5.566, 8.476, 13.233], [6.826, 1.508, 22.082], [5.543, 8.624, 18.366], [3.067, -0.037, 16.465], [0.693, 4.753, 18.451], [0.558, 1.438, 18.354], [8.419, 3.156, 17.071], [4.161, 3.26, 20.984], [5.832, 1.426, 18.386], [2.723, 6.759, 22.505], [5.574, 8.507, 20.497], [1.536, 3.215, 14.238], [9.412, 10.26, 20.978], [6.826, 5.009, 22.082], [3.046, 8.509, 20.69], [0.283, 3.261, 22.45], [4.161, 6.761, 20.981], [5.534, 10.26, 22.453], [0.282, 10.26, 22.452], [3.163, 8.492, 17.374], [6.974, 8.399, 15.01], [6.935, 3.137, 18.571], [9.412, 6.76, 20.978], [1.866, 9.517, 15.252], [1.818, 6.505, 18.424], [10.046, 5.302, 12.672], [3.123, 2.986, 17.512], [9.516, 8.372, 16.068], [5.98, 6.834, 12.584], [2.467, 1.436, 11.982], [8.453, 0.113, 17.405], [6.707, -0.164, 14.541], [0.57, 5.799, 11.872], [1.934, 6.788, 15.412], [10.273, 4.382, 16.649], [10.098, 8.18, 14.786], [5.298, 10.186, 13.465], [6.01, 4.812, 15.058], [7.258, 3.568, 15.451], [1.284, 2.302, 12.848], [8.981, 4.616, 12.163], [6.467, 6.339, 14.268], [0.013, 8.431, 17.061]]}, "run_times": ["melt and quench of 2 cells with the learned potential PET-MAD, 64 runs (164 atoms): 2,180 to 7,327 s each on 4 vCPUs (AMD EPYC, Intel Xeon).", "r²SCAN relaxation, 128 runs (164 atoms): 112 to 1,046 s each on 16 vCPUs (AMD EPYC, Intel Xeon).", "HSE06 single point, 4 runs (164 atoms): 366 to 703 s each on 16 vCPUs (AMD EPYC)."]}